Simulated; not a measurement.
{"formula": "C6H11N15O6", "space_group": "P-1", "property": "orbital make-up of the electronic states", "method": {"name": "r²SCAN+rVV10, with Löwdin's projections of the states", "program": "our DFT code", "known_error": "In our tests on 61 crystals, our DFT code and VASP agreed within 0.05 eV on a centre and 1 point on a share nine times in ten, but another choice of orbitals often changes a share by 10 to 60% of itself, and typically moves a centre by 0.1 eV, or by 0.3 for an early metal's d and 0.7 for a metal's p."}, "notes": ["Our DFT code projects the states on free atoms' orbitals, made orthogonal by Löwdin's method, and our own script averages over energy, so counts and shares are approximate.", "A shell's centre is the mean energy of the middle 80% of its filled states, over all its element's atoms, and its marks are the means around their 10% and 90% points. Its count includes its share of the bonds, so a formally empty shell has one too.", "Energies are from the valence-band top, and states are counted down to −12 eV. A shell may have gaps between its marks, so its centre is a mean and needn't be a level. Weight in a distant band can pull a mark far out, and the centre too.", "The shares of the highest filled and the lowest empty state are means over any states that are degenerate with them. Those within 0.3 eV can differ, since a flatter band nearby can outweigh that state.", "The rest of the states lies in shells that aren't named, such as most elements' outer s, or in no orbital, as between the atoms."], "caution": "Some of these results are doubtful; see the notes after them.", "values": {"filled_shells": {"C 2p": {"electrons_per_atom": 2.0, "centre_eV": -5.76, "lower_mark_eV": -10.0, "upper_mark_eV": -1.5}, "H 1s": {"electrons_per_atom": 0.5, "centre_eV": -7.43, "lower_mark_eV": -10.0, "upper_mark_eV": -2.7}, "O 2p": {"electrons_per_atom": 4.4, "centre_eV": -4.02, "lower_mark_eV": -8.9, "upper_mark_eV": -1.8}, "N 2p": {"electrons_per_atom": 3.3, "centre_eV": -5.42, "lower_mark_eV": -9.6, "upper_mark_eV": -0.8}}, "shares_within_0.3_eV_of_the_valence_band_top_percent": {"N 2p": 84, "C 2p": 8, "O 2p": 4, "H 1s": 1, "the rest": 4}, "shares_within_0.3_eV_of_the_conduction_band_bottom_percent": {"O 2p": 47, "N 2p": 39, "C 2p": 10, "the rest": 3}, "shares_of_the_highest_filled_state_percent": {"N 2p": 83, "C 2p": 10, "O 2p": 3, "the rest": 3}, "shares_of_the_lowest_empty_state_percent": {"O 2p": 49, "N 2p": 32, "C 2p": 16, "the rest": 3}}, "structure": {"cell": {"a": 7.11, "b": 10.457, "c": 10.819, "alpha": 112.3, "beta": 97.22, "gamma": 98.85}, "sites": [["C", "2i", 0.0105, 0.3139, 0.1963], ["C", "2i", 0.0686, 0.9079, 0.6294], ["C", "2i", 0.1029, 0.8067, 0.8031], ["C", "2i", 0.1578, 0.8926, 0.9426], ["C", "2i", 0.3006, 0.8393, 0.5436], ["C", "2i", 0.3096, 0.5119, 0.8611], ["H", "2i", 0.04, 0.7107, 0.2341], ["H", "2i", 0.1101, 0.2133, 0.8258], ["H", "2i", 0.1348, 0.9878, 0.398], ["H", "2i", 0.1498, 0.0478, 0.266], ["H", "2i", 0.1755, 0.4467, 0.9908], ["H", "2i", 0.2575, 0.3784, 0.6645], ["H", "2i", 0.3201, 0.7559, 0.1184], ["H", "2i", 0.4086, 0.6154, 0.6503], ["H", "2i", 0.4676, 0.5092, 0.3634], ["H", "2i", 0.4955, 0.7028, 0.9284], ["H", "2i", 0.5193, 0.7049, 0.1532], ["O", "2i", 0.1463, 0.4302, 0.4218], ["O", "2i", 0.16, 0.5481, 0.2939], ["O", "2i", 0.3005, 0.0958, 0.131], ["O", "2i", 0.3515, 0.081, 0.9328], ["O", "2i", 0.4216, 0.8614, 0.3667], ["O", "2i", 0.4404, 0.2508, 0.5273], ["N", "2i", 0.0206, 0.3003, 0.0687], ["N", "2i", 0.0787, 0.0321, 0.3361], ["N", "2i", 0.0812, 0.828, 0.017], ["N", "2i", 0.1031, 0.289, 0.7893], ["N", "2i", 0.1111, 0.4395, 0.3118], ["N", "2i", 0.152, 0.833, 0.6932], ["N", "2i", 0.1643, 0.9117, 0.532], ["N", "2i", 0.1977, 0.4204, 0.8939], ["N", "2i", 0.2767, 0.0315, 0.0069], ["N", "2i", 0.3035, 0.7886, 0.6374], ["N", "2i", 0.3155, 0.4807, 0.7298], ["N", "2i", 0.3862, 0.6724, 0.0912], ["N", "2i", 0.4083, 0.6363, 0.9564], ["N", "2i", 0.4372, 0.8148, 0.4552], ["N", "2i", 0.4674, 0.5612, 0.7003]], "relaxed_in": "r²SCAN+rVV10", "starting_structure": "a measured one from the Crystallography Open Database"}, "ground_state": {"method": "r²SCAN+rVV10", "program": "our DFT code", "energy_above_hull_meV_per_atom": 493, "magnetic_order": "none"}, "notes_on_the_results": {"notes": ["What a shell has below the lowest energy that is counted, as in the 2s bands of N, O and F, is left out, so its count can be short. That limit may run through a band here, so the marks and centres of H 1s may depend on it.", "The remaining notes are on the crystal's structure and ground state.", "In our tests on crystals of molecules, so narrow a gap in r²SCAN+rVV10 was typically 25 to 40% narrower than HSE06's, which may itself be too narrow."]}, "run_times": {"this_property": ["Our DFT code, r²SCAN+rVV10 single point with density of states (76 atoms, 36 k-points, 288-point k-mesh for the density of states): 6.8 min on 16 vCPUs (Intel Xeon)."]}}